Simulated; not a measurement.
{"formula": "Sr6YRh(BO3)6", "space_group": "R-3", "property": "lattice thermal conductivity", "of": {"temperature_K": 600}, "method": {"name": "the phonons' Boltzmann equation with three-phonon, four-phonon and isotope scattering, and wave-like tunnelling between branches, on forces from r²SCAN", "program": "The DFT code, phono3py 4.13 and FourPhonon 1.3, with our own scripts for the force constants", "known_error": "In our test of r²SCAN near 300 K on 7 crystals with such strongly damped phonons, it was typically a factor of 1.4 from the measured value, and mostly too low."}, "notes": ["The crystal is taken as perfectly ordered, and any mixing of its elements on one kind of site, as in a solid solution, would usually lower the conductivity, and greatly if their masses differ widely.", "The conductivity is a mean over directions, for the perfect lattice as it is at 0 K, whether or not that survives to this temperature.", "The force constants were fitted to the forces in 48 randomly displaced supercells, with Born charges found by perturbation theory with r²SCAN.", "The strongest bonds set the cubic forces' share, which says little of a loosely held atom.", "The carriers' medians are weighted by the heat that each mode carries, and that of the free path needn't be the product of the other two. These medians follow whichever modes still carry the heat, so more scattering can raise them.", "Branches are counted from the lowest at each wavevector.", "The phonons' mesh has 135 wavevectors, and a listed mode's share of the heat is that of all its equivalent wavevectors together. The modes nearest Γ also stand for the longer waves that the mesh misses, so their shares, and those of the lowest frequencies, depend on the mesh. The four-phonon rates are sampled at random, so the lifetime and share of a mode that is scattered mostly that way can be far off.", "Tunnelling between branches is in the conductivity, and is left out of the shares of the heat and of the medians.", "The grains' walls are taken to scatter every phonon. The values by axis within one grain have the bulk crystal's tunnelling.", "An element's sites are numbered in the order in which the structure lists them.", "Wavevectors q are in the reciprocal axes of the conventional cell.", "The remaining notes are on the crystal's structure and ground state.", "In our tests on compounds of Rh, Ir, Pd, Pt or Au with oxygen or a halogen, the gap in r²SCAN was typically 30 to 50% narrower than HSE06's, which may itself be too wide."], "caution": "Some of these results are doubtful; see the notes after them.", "values": {"conductivity_W_per_m_K": 1.3, "conductivity_by_axis_W_per_m_K": {"a": 1.2, "b": 1.2, "c": 1.5}, "isotopically_pure_conductivity_W_per_m_K": 1.3, "conductivity_in_100_nm_grains_W_per_m_K": 1.2, "conductivity_by_axis_within_one_100_nm_grain_W_per_m_K": {"a": 1.1, "b": 1.1, "c": 1.4}, "frequency_below_which_heat_is_carried_in_100_nm_grains_cm-1": {"50%": 54, "90%": 167}, "percent_of_heat_by_the_lowest_three_branches_in_100_nm_grains": 78, "lattice_thermal_diffusivity_mm2_per_s": 0.45, "isochoric_heat_capacity_MJ_per_m3_K": 2.91, "heat_carriers": {"median_free_path_nm": 10, "median_speed_km_per_s": 3.0, "median_lifetime_ps": 2.7, "percent_of_heat_capacity_that_carries_half_the_heat": 0.43}, "frequency_below_which_heat_is_carried_cm-1": {"50%": 53, "90%": 150}, "percent_of_heat_by_frequency_cm-1": {"0 to 50": 45, "50 to 100": 38, "100 to 150": 7, "150 to 200": 3, "200 to 250": 1, "250 to 300": 2, "over 300": 4}, "percent_of_heat_by_branch": {"1": 30, "2": 30, "3": 21, "4": 1, "5": 1, "6": 1, "7 to 96": 17}, "modes_that_carry_the_most_heat": [{"branch": 1, "at": "q = (1/3, 0, 0)", "equivalent_wavevectors": 6, "frequency_cm-1": 31, "speed_km_per_s": 3.0, "lifetime_ps": 7.2, "percent_of_heat": 7.6}, {"branch": 3, "at": "q = (1/3, 0, 0)", "equivalent_wavevectors": 6, "frequency_cm-1": 56, "speed_km_per_s": 4.9, "lifetime_ps": 2.7, "percent_of_heat": 7.5}, {"branch": 2, "at": "q = (1/3, 0, 0)", "equivalent_wavevectors": 6, "frequency_cm-1": 35, "speed_km_per_s": 3.3, "lifetime_ps": 4.9, "percent_of_heat": 6.3}, {"branch": 3, "at": "q = (0, 0, 1/5)", "equivalent_wavevectors": 2, "frequency_cm-1": 48, "speed_km_per_s": 6.4, "lifetime_ps": 5.3, "percent_of_heat": 5.8}, {"branch": 1, "at": "q = (0, 1/3, 1/5)", "equivalent_wavevectors": 6, "frequency_cm-1": 39, "speed_km_per_s": 3.0, "lifetime_ps": 6.5, "percent_of_heat": 5.3}, {"branch": 2, "at": "q = (0, 1/3, 1/5)", "equivalent_wavevectors": 6, "frequency_cm-1": 41, "speed_km_per_s": 3.0, "lifetime_ps": 6.3, "percent_of_heat": 5.3}, {"branch": 2, "at": "q = (1/3, 0, 1/5)", "equivalent_wavevectors": 6, "frequency_cm-1": 41, "speed_km_per_s": 3.0, "lifetime_ps": 5.4, "percent_of_heat": 4.5}, {"branch": 1, "at": "q = (1/3, 0, 1/5)", "equivalent_wavevectors": 6, "frequency_cm-1": 39, "speed_km_per_s": 3.1, "lifetime_ps": 3.7, "percent_of_heat": 3.3}], "heat_capacity_weighted_anharmonic_linewidth_percent_of_frequency": 5.3, "cubic_forces_at_classical_thermal_displacements_percent_of_harmonic": 19, "four_phonon_percent_of_heat_carrying_phonons_scattering": 18, "tunnelling_percent_of_conductivity": 40}, "structure": {"cell": {"a": 12.231, "c": 9.116}, "sites": [["Sr", "18f", 0.0427, 0.4708, 0.3034], ["Y", "3a", 0, 0, 0], ["Rh", "3b", 0, 0, 0.5], ["B", "18f", 0.0562, 0.1928, 0.2408], ["O", "18f", 0.0071, 0.2631, 0.1873], ["O", "18f", 0.0322, 0.8726, 0.1534], ["O", "18f", 0.0419, 0.1631, 0.3895]], "relaxed_in": "r²SCAN", "starting_structure": "a calculated one from the Materials Cloud three-dimensional crystals database, as copied in the data set Massive Atomic Diversity"}, "ground_state": {"method": "r²SCAN", "program": "dft", "energy_above_hull_meV_per_atom": 0, "magnetic_order": "none"}, "notes_on_the_results": {"notes": ["The conductivity would be 15% higher without four-phonon scattering, and unchanged in the relaxation-time approximation.", "Our own correction for the longest sound waves, which phono3py's mesh samples poorly, gives 13% of the conductivity.", "Tunnelling isn't calculated again for the mean values without four-phonon scattering, with one isotope of each element and in grains, but is held at 0.52 W/(m K).", "By the fitted force constants, the lowest optical mode at Γ is 97 cm⁻¹, moving the atoms mostly perpendicular to c, with 92% of its kinetic energy on Sr; and the lowest mode of the waves that double the cell, at q = (1/2, 0, 1/2), is 64 cm⁻¹, with 62% of its kinetic energy on Sr, 21% on O (12% on O3) and 13% on Rh.", "At 600 K its phonons are strongly damped. Heat then also shifts their frequencies, which is left out, and can change the value by a third or more.", "A separate calculation of its harmonic spectrum, by frozen waves, found no imaginary mode at its own wavevectors."]}, "run_times": {"this_property": ["Drawing of randomly displaced supercells: 3 s on 4 vCPUs (Intel Xeon).", "r²SCAN single point, 50 runs: from 11 s (96 atoms, 4 k-points) to 74 s (160 atoms, 2×2×2 k-mesh) on 16 vCPUs, summing to 18 min.", "r²SCAN single point, 2 runs (96 atoms, 2 k-points): 19 s each on 4 vCPUs (AMD EPYC).", "r²SCAN DFPT permittivity and Born charges with their ground state (32 atoms, 54 k-points, further k-points of its own for the field's response): 22 s on 16 vCPUs (AMD EPYC).", "phono3py and FourPhonon, phonon Boltzmann transport with three-phonon scattering and randomly sampled four-phonon processes, after a fit of force constants to given forces (32 atoms, 135 three-phonon q-points): 5.1 min on 16 vCPUs (Intel Xeon).", "Together these used 6.4 vCPU-hours."]}}